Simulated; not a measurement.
{"formula": "La6Sb2Se3S", "space_group": "C2/m", "property": "Mössbauer parameters", "of": {"nucleus": "121Sb"}, "method": {"name": "r²SCAN+rVV10", "program": "dft", "known_error": "In our tests its isomer shifts missed 16 measured ones by 0.5 mm/s on average, and its quadrupole couplings missed 83 measured ones of various elements, three of them Sb's, by 10% in the median."}, "notes": ["The parameters are for atoms at rest. Velocities are for the γ ray of 37.13 keV. The coupling is eQVzz, for the ground level's tabulated quadrupole moment Q of −543 mb (Stone, IAEA, INDC(NDS)-0833, 2021).", "The isomer shift is against InSb, from the density at the nucleus by a straight line that is fitted to the measured shifts of 16 sites. In our tests that line put InSb itself at +0.47 mm/s, and not at zero. How well it ranks similar crystals hasn't been tested.", "Spin–orbit coupling is left out, which can move the gradients at and beside Sb. In our tests it moved some heavy elements' by next to nothing, and Bi's in Bi₂Se₃ by over half."], "caution": "Some of these results are doubtful; see the notes after them.", "structure": {"cell": {"a": 19.105, "b": 4.391, "c": 8.777, "beta": 103.26}, "sites": [["La", "4i", 0.1602, 0, 0.5718], ["La", "4i", 0.1633, 0, 0.0908], ["La", "4i", 0.4962, 0, 0.7359], ["Sb", "4i", 0.3345, 0, 0.1676], ["Se", "2a", 0, 0, 0], ["Se", "4i", 0.3297, 0, 0.6636], ["S", "2c", 0, 0, 0.5]], "relaxed_in": "r²SCAN+rVV10", "starting_structure": "a calculated one from the Alexandria database"}, "values": {"sites": {"Sb": {"isomer_shift_mm_per_s": 1.16, "quadrupole_coupling_mm_per_s": -0.37, "Vzz_1e21_V_per_m2": 0.83, "asymmetry": 0.4, "Vzz_axis": "at 46° to its shortest bond (to La)"}}}, "ground_state": {"method": "r²SCAN+rVV10", "program": "dft", "energy_above_hull_meV_per_atom": 26, "magnetic_order": "none"}, "notes_on_the_results": {"notes": ["At Sb, a coarser mesh of k-points changes the quadrupole coupling by 0.02 mm/s.", "By Löwdin's projections, Sb's valence shell holds 1.50 s and 3.85 p electrons, of which the p orbital along the axis of Vzz holds 1.29 electrons, and the two across it 1.28 each on average. These counts move charge from anions to cations, so they compare only between sites with like neighbours, and to about 0.03 electron. In our tests an imbalance of under 0.2 electron followed the gradient poorly. In a few test crystals an s electron was worth about −19 mm/s of shift, and a p electron +1."]}, "run_times": {"this_property": ["r²SCAN+rVV10 single point with electric field gradients, 2 runs (12 atoms): 26 s (288 k-points) and 34 s (648 k-points) on 16 vCPUs (AMD EPYC).", "r²SCAN+rVV10 single point (12 atoms, 288 k-points): 31 s on 16 vCPUs (AMD EPYC).", "Together these used 24 vCPU-minutes."]}}